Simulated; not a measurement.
{"formula": "BaSnV2O8", "space_group": "P-3", "property": "spin–orbit splittings at the band edges", "method": {"name": "r²SCAN with spin–orbit coupling", "program": "dft", "known_error": "In our tests on 11 semiconductors with no atom heavier than tellurium, r²SCAN's split-off energies were typically 5% under the measured ones (in Carrier and Wei, arXiv:cond-mat/0403409), while its gaps are usually too narrow, and its spin splittings have had only one test against measurement (Sakano et al., arXiv:1205.3005)."}, "notes": ["The bands, and so the gap, were made self-consistent with spin–orbit coupling, with no atom moved.", "The crystal has an inversion, which with time reversal keeps every level twofold, so no band's spins are split.", "Coordinates of k are in the reciprocal axes of the conventional cell.", "The remaining notes are on the crystal's structure and ground state.", "In our tests on thirteen oxides of pentavalent V, the gap in r²SCAN was from 13% narrower than the measured one to 30% wider, and more often wider."], "structure": {"cell": {"a": 5.385, "c": 7.417}, "sites": [["Ba", "1a", 0, 0, 0], ["Sn", "1b", 0, 0, 0.5], ["V", "2d", "1/3", "2/3", 0.261], ["O", "2d", "1/3", "2/3", 0.0391], ["O", "6g", 0.0779, 0.3257, 0.3277]], "relaxed_in": "r²SCAN", "starting_structure": "a calculated one from the Alexandria database"}, "values": {"r²SCAN_gap_without_the_coupling_eV": 3.78, "r²SCAN_gap_with_the_coupling_eV": 3.78, "valence_top_at": "A", "conduction_bottom_at": "near k = (0.67, −0.33, 0.25)", "valence_spin_splitting_meV": 0, "valence_spin_splitting_coefficient_α_eV_Å": 0, "conduction_spin_splitting_meV": 0, "conduction_spin_splitting_coefficient_α_eV_Å": 0}, "ground_state": {"method": "r²SCAN", "program": "dft", "energy_above_hull_meV_per_atom": 9, "magnetic_order": "none"}, "notes_on_the_results": {"notes": ["Without the coupling, neither edge is a threefold level that lies clear of the other bands, so no split-off energy is given.", "The remaining notes are on the crystal's structure and ground state.", "The crystal lies 9 meV per atom above another structure of this formula, one from our own calculations in space group C2/m."]}, "run_times": {"this_property": ["r²SCAN+SOC single point with band energies (12 atoms, 48 k-points, with a search for the band edges over many further k-points): 11 s on 16 vCPUs (AMD EPYC)."]}}